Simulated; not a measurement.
{"formula": "SrMgAu2", "space_group": "R-3m", "property": "orbital make-up of the electronic states", "method": {"name": "r²SCAN, with Löwdin's projections of the states", "program": "our DFT code", "known_error": "In our tests on 61 crystals, our DFT code and VASP agreed within 0.05 eV on a centre and 1 point on a share nine times in ten, but another choice of orbitals often changes a share by 10 to 60% of itself, and typically moves a centre by 0.1 eV, or by 0.3 for an early metal's d and 0.7 for a metal's p."}, "notes": ["Our DFT code projects the states on free atoms' orbitals, made orthogonal by Löwdin's method, and our own script averages over energy, so counts and shares are approximate.", "A shell's centre is the mean energy of the middle 80% of its filled states, over all its element's atoms, and its marks are the means around their 10% and 90% points. Its count includes its share of the bonds, so a formally empty shell has one too.", "Energies are from the Fermi level, and states are counted down to −12 eV. A shell may have gaps between its marks, so its centre is a mean and needn't be a level. Weight in a distant band can pull a mark far out, and the centre too.", "Densities of states are of both spins, and are converged to about 5%, except beside narrow peaks and in dips. Those at the Fermi level are averaged over about 0.1 eV, so beside a steep edge they take in its tail.", "The empty d shell of Sr is projected on for the shares, and not for the counts.", "The d shell of Sr is wide enough to take in part of the neighbours' states, so its weight at the Fermi level can be too high.", "These states are calculated without spin–orbit coupling, which would split Au 5d."], "caution": "Some of these results are doubtful; see the notes after them.", "structure": {"cell": {"a": 4.666, "c": 15.771}, "sites": [["Sr", "3a", 0, 0, 0], ["Mg", "3b", 0, 0, 0.5], ["Au", "6c", 0, 0, 0.2058]], "relaxed_in": "r²SCAN", "starting_structure": "a calculated one from the Alexandria database"}, "values": {"filled_shells": {"Au 5d": {"electrons_per_atom": 9.8, "centre_eV": -4.86, "lower_mark_eV": -5.9, "upper_mark_eV": -3.9}}, "states_at_the_fermi_level_per_eV_per_atom": 0.41, "mean_states_per_eV_per_atom_in_ranges_from_the_fermi_level": {"−1.5 to 0 eV": 0.3, "−0.3 to 0 eV": 0.36, "0 to 0.3 eV": 0.51, "0 to 1.5 eV": 0.54}, "shares_at_the_fermi_level_percent": {"Sr 4d": 31, "Au 5d": 5, "the rest": 64}, "states_at_the_fermi_level_per_eV_per_atom_of_its_element": {"Sr 4d": 0.51, "Au 5d": 0.039}}, "ground_state": {"method": "r²SCAN", "program": "our DFT code", "energy_above_hull_meV_per_atom": 17, "magnetic_order": "none"}, "notes_on_the_results": {"notes": ["Within 1.5 eV of the Fermi level the density of states, per eV and atom and averaged over about 0.1 eV, is highest (0.64) at +1.00 eV. Within 1.5 eV of the Fermi level it is lowest (0.24) at −0.90 eV.", "The rest of the states lies in shells that aren't named, such as most elements' outer s, or in no orbital, as between the atoms. At the Fermi level it is so large that the named shells are a poor description. Most metals' empty p shells aren't projected on, so their neighbours' counts and shares take in part of that weight.", "The remaining notes are on the crystal's structure and ground state.", "The crystal lies 17 meV per atom above another structure of this formula, one built by analogy with a form of SrAu₂Cd, in space group Pnma."]}, "run_times": {"this_property": ["Our DFT code, r²SCAN single point with density of states, 2 runs (4 atoms, 9×9×9 k-mesh, 17×17×17 k-mesh for the density of states): 27 to 30 s each on 4 vCPUs (AMD EPYC).", "Of these, the runs added for the analysis of the shells (methods run: r²SCAN) used 1.8 vCPU-minutes.", "Of these, the runs added for the analysis of the Fermi level (methods run: r²SCAN) used 2.0 vCPU-minutes.", "A calculation may also rest on runs that weren't added for it."]}}